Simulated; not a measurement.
{"material": "amorphous As₃₆Se₆₄", "family": "infrared chalcogenide glasses", "design": {"base": "Se", "second": "As", "second_percent": 36, "third": null, "third_percent": 0, "fourth": null, "fourth_percent": 0}, "nominal_atomic_percent": {"As": 36.0, "Se": 64.0}, "method": "A learned potential (a NEP) cooled 6 melts of about 100 atoms (starting temperature 1200 K) at 0.7 K/ps, under 0.3 GPa, and another, PET-MAD, annealed them. r²SCAN+rVV10 then relaxed each glass's atoms and volume at 0 K. The melts were cooled under a load, which was chosen to bring six trial glasses near their measured densities. So fast a quench leaves more disorder than a real glass has, and the composition may really crystallise or unmix. VASP then calculated the cells in r²SCAN+rVV10 at one k-point, without spin. A cell counts as relaxed if no force is over 0.15 eV/Å. A learned potential proposes how the ions follow a strain or a field, and directions in which it slides are pinned. That can leave one cell's modulus a fifth too high. The moduli are Voigt's averages, an upper bound. Neighbours are counted within 0.4 Å of the sum of their covalent radii but not across four-membered rings, and their means are over the atoms. The mean bond length averages each kind of bond's median. The formation energy is from the elements' crystals and molecules, whose runs had their own cutoff and k-meshes, with no correction. The electrons' responses are plain r²SCAN's. The spectrum is of independent electrons on a finer mesh, with the empty bands raised by HSE06's shift. Tauc's line is fitted where α is 100,000 to 400,000 per cm. The index is at 1550 nm, from that spectrum alone. The index leaves out the defects' absorption, below the Tauc gap or under 0.25 eV in r²SCAN. A nearly gapless cell's index can be a fifth from the others'.", "check_against_measurements": {"summary": "Against measurements on chalcogenide films and glasses, this method's mean error, and its root-mean-square error in a change, were: density 3% low and 4% (32 cases, and 1 with no value); Young's modulus 14% low and 20% (32 cases); index 7% high and 11% (18 cases); dielectric constant κ 4% high and 24% (8 cases, and 2 with no value); Tauc gap 22% low and 29% (27 cases). Over amorphous materials of all sorts, they were 1% high and 2% for 50 bond lengths, and 1% high and 13% for 53 coordination numbers. Between like materials the Tauc gap did no better than predicting no change. There were too few cases to judge dielectric constant κ. No formation energy or thermal conductivity was compared.", "properties": {"density": {"bar": "met", "least_change_taken_as_resolved": "10%"}, "Young's modulus": {"bar": "missed, with an error in a change of 20%, against a bar of 13% and 44% for predicting no change", "least_change_taken_as_resolved": "22%"}, "refractive index": {"bar": "missed, with an error in a change of 11%, against a bar of 3.5% and 22% for predicting no change", "least_change_taken_as_resolved": "13%"}, "mean bond length": {"bar": "missed, with an error in a change of 2.7% among films, against a bar of 2% and 22% for predicting no change", "least_change_taken_as_resolved": "4%"}, "mean coordination number": {"bar": "missed, with an error in a change of 13% (15% among films), against a bar of 10% and 69% for predicting no change", "least_change_taken_as_resolved": "17%"}}, "failed": {"Tauc gap, between like materials": "an error in a change of 29%, against a bar of 9% and 24% for predicting no change"}}, "remarks": ["Tauc's line is fitted to the cells' mean r²SCAN spectrum of independent electrons, raised by that much, where α is 100,000 to 400,000 cm⁻¹."], "density_g_per_cm3": {"mean": 4.374, "standard_error": 0.038, "cells": 6}, "youngs_modulus_gpa": {"mean": 13.592, "standard_error": 1.031, "cells": 6}, "refractive_index": {"mean": 2.802, "standard_error": 0.028, "cells": 4}, "static_dielectric_constant": {"mean": 10.134, "standard_error": 0.533, "cells": 4}, "tauc_gap_ev": {"mean": 1.549, "standard_error": 0.033, "cells": 4}, "mean_coordination": {"mean": 2.36, "standard_error": 0.0, "cells": 6}, "mean_bond_length_angstrom": {"mean": 2.419, "standard_error": 0.001, "cells": 6}, "formation_energy_ev_per_atom": {"mean": -0.027, "standard_error": 0.001, "cells": 6}, "reuss_lower_bound_on_youngs_modulus_gpa": 11.196, "neighbours": {"As": {"As": {"number": 0.111, "median_distance_angstrom": 2.536}, "Se": {"number": 2.889, "median_distance_angstrom": 2.425}}, "Se": {"As": {"number": 1.625, "median_distance_angstrom": 2.425}, "Se": {"number": 0.375, "median_distance_angstrom": 2.352}}}, "spectrum": {"note": "Near and below the gap it includes the defect states that so fast a quench leaves.", "photon_energy_ev": [0.5, 1.0, 1.5, 2.0, 2.5, 3.0, 3.5, 4.0, 4.5], "epsilon_2": [0.0, 0.0, 0.031, 1.245, 4.554, 7.118, 8.645, 9.73, 9.671]}, "notes_on_the_results": {"remarks": ["HSE06's highest filled and lowest empty levels at Γ, which may be a defect's, lie 1.84, 1.45, 1.78, 1.72 eV apart in the cells. It puts the six levels on each side of the gap 0.53 eV further apart, on average, than r²SCAN does.", "The cells' own indices are 2.763, 2.843, 2.858, 2.743, and those cells' mean density is 4.419 g/cm³."]}, "run_times": ["melt and quench on a learned NEP in LAMMPS, and an anneal on PET-MAD-S 1.6, 6 runs (100 atoms): 827 to 885 s each on 4 vCPUs (AMD EPYC, Intel Xeon).", "r²SCAN+rVV10 relaxation in VASP, 6 runs (100 atoms): 486 to 1,568 s each on 16 vCPUs (AMD EPYC).", "r²SCAN response to a field in VASP, 4 runs (100 atoms): 965 to 2,061 s each on 16 vCPUs (AMD EPYC).", "r²SCAN+rVV10 force constants in VASP, 4 runs (100 atoms): 371 to 847 s each on 16 vCPUs (AMD EPYC, Intel Xeon).", "r²SCAN+rVV10 elastic constants in VASP, 6 runs (100 atoms): 605 to 753 s each on 16 vCPUs (AMD EPYC, Intel Xeon).", "HSE06 levels in VASP, 4 runs (100 atoms): 133 to 297 s each on 16 vCPUs (AMD EPYC).", "r²SCAN optical spectrum in VASP, 4 runs (100 atoms): 310 to 749 s each on 16 vCPUs (AMD EPYC, Intel Xeon)."]}